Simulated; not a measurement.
{"formula": "LuWO4", "space_group": "P2/c", "property": "magnetic ordering temperature, exchange couplings and magnons", "method": {"name": "r²SCAN+U (U = 3 eV on W) fit to collinear orders' energies, with a classical Monte Carlo", "program": "The DFT code and UppASD 6.0.2", "known_error": "On oxides and fluorides with a U it was mostly too low, and came within a quarter of the measured ordering temperature for 7 of 9 in our first test but only 1 of 11 in a second, where it gave 0.1 to 2 times the measured one, and it was far too high for a ferromagnetic iodide."}, "notes": ["These values belong to the calculated collinear order, which may well not be the real one, and another order would have others.", "The couplings are from the energies of collinear orders, with the relaxed crystal held. 21 runs were made, in cells of up to 24 atoms. The k-meshes have 30 to 72 points.", "The model leaves out anisotropy, which can hold a collinear order against a small gain.", "The Curie–Weiss temperature is much rougher than an ordering temperature, and can have the wrong sign where couplings compete.", "A coupling's neighbours are the number of such pairs that an atom of its first site has, on average.", "With the same couplings, quantum spins S would have mean-field and Curie–Weiss temperatures (S + 1)/S times as large as these classical ones.", "With a U the couplings and magnons may still be too strong. Classical spins order too low, which can hide that in the temperature.", "The values leave out spin–orbit coupling.", "The remaining notes are on the crystal's structure and ground state.", "The gap in r²SCAN+U may be too narrow, but a U on Mo or W can also open a gap in a crystal that is really a metal.", "The magnetic orders were compared without spin–orbit coupling, which is strong on W, and can change which is lowest.", "r²SCAN+U can choose the wrong magnetic order, or give one to a crystal that really has none.", "A U can give moments to a compound with one d electron that really has none, as it does the metal SrVO₃, and VO₂, whose ions really pair."], "caution": "Some of these results are doubtful; see the notes after them.", "structure": {"cell": {"a": 5.07, "b": 5.38, "c": 5.214, "beta": 96.29}, "sites": [["Lu", "2e", 0, 0.2348, 0.25], ["W", "2f", 0.5, 0.6978, 0.25], ["O", "4g", 0.2422, 0.0838, 0.6012], ["O", "4g", 0.2625, 0.4353, 0.9851]], "relaxed_in": "r²SCAN+U (U = 3 eV on W)", "starting_structure": "a calculated one from the Materials Project"}, "values": {"neel_temperature_K": null, "mean_field_temperature_K": null, "curie_weiss_temperature_K": -13, "model_keeps_the_order": false, "magnon_bandwidth_meV": null, "mean_spins_with_what_they_induce_μB": {"W": 1.0}, "chief_couplings": [{"pair": "W–W", "distance_Å": 3.37, "neighbours": 2, "spins": "opposed", "J_meV": -0.67}, {"pair": "W–W", "distance_Å": 4.17, "neighbours": 2, "spins": "opposed", "J_meV": -0.29}, {"pair": "W–W", "distance_Å": 5.07, "neighbours": 2, "spins": "parallel", "J_meV": -0.13}, {"pair": "W–W", "distance_Å": 5.21, "neighbours": 2, "spins": "parallel", "J_meV": 0.02}, {"pair": "W–W", "distance_Å": 5.38, "neighbours": 2, "spins": "parallel", "J_meV": 0.19}, {"pair": "W–W", "distance_Å": 5.84, "neighbours": 2, "spins": "opposed", "J_meV": -0.29}, {"pair": "W–W", "distance_Å": 6.34, "neighbours": 2, "spins": "opposed", "J_meV": -0.13}, {"pair": "W–W", "distance_Å": 6.86, "neighbours": 2, "spins": "parallel", "J_meV": -0.24}, {"pair": "W–W", "distance_Å": 7.39, "neighbours": 4, "spins": "parallel", "J_meV": -0.04}]}, "ground_state": {"method": "r²SCAN+U", "program": "dft", "energy_above_hull_meV_per_atom": 9, "magnetic_order": "antiferromagnetic"}, "notes_on_the_results": {"notes": ["They are fitted to E = −Σ J e·e over pairs of unit vectors, so a positive J favours parallel spins. There are 10 couplings, out to 7.5 Å, which take in those of longer bonds. Of the couplings, 1 is too small to tell from none, and taken as none. The fit has no separate term for 2 bonds within that reach. The fit misses the energies by 0.02 meV per spin, where those energies span 2.8 meV per spin.", "All of one atom's couplings add up to: W +2.25 meV. In such a sum each counts as positive where it favours this order. In the model, parallel spins lie 2.7 meV per spin above this order, with the structure held.", "Cooled in UppASD, the model ends in another collinear order, 0.07 meV per spin below this order. That gain is 6.3% of the cooled state's energy. In that state the W–W pairs at 5.84 Å that are opposed in this order have a mean cosine of +1.00, and the W–W pairs at 6.86 Å that are parallel in this order have a mean cosine of −1.00.", "In a classical Monte Carlo (UppASD) the cooled state orders at 5.5 K, against 9.3 K in mean field. Since that state isn't the collinear order that was calculated, neither of its temperatures is given as a value.", "The remaining notes are on the crystal's structure and ground state.", "Learned potentials relaxed some other structures of this formula and put them higher, and DFT didn't calculate them, so one may still be lower.", "A U works against bonds between atoms of Mo or W, and favours moments in their place: in our tests with r²SCAN, it removed the pairs of MoO₂'s measured structure, and took the real La₂Mo₂O₇ from 9 to 67 meV per atom above the hull. Here such atoms have moments and lie near enough to bond, so those moments, the structure and any gap may be false, and the crystal may seem more stable than it is."]}, "run_times": {"this_property": ["r²SCAN+U single point, 14 runs (spin-polarised): from 16 s (12 atoms, 72 k-points) to 52 s (24 atoms, 36 k-points) on 4 vCPUs (AMD EPYC), summing to 6.6 min.", "r²SCAN+U single point, 7 runs (24 atoms, spin-polarised): from 9 s (30 k-points) to 16 s (48 k-points) on 16 vCPUs (AMD EPYC), summing to 77 s.", "UppASD, classical Heisenberg Monte Carlo temperature scan with the model's ground state (2 spins and 20 couplings per cell, supercells of some thousands of spins): 30 s on 16 vCPUs (AMD EPYC).", "Together these used 55 vCPU-minutes."]}}